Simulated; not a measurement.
{"formula": "CoRhPt6", "space_group": "P4/mmm", "property": "relaxed structure and formation energy", "method": {"name": "r²SCAN", "program": "dft", "known_error": "On magnetic metals in our tests, it missed measured formation enthalpies by 0.08 eV per atom and volumes by 2% on average. Its competing phases and elements may have used any of our builds. Put on one zero, their energies agreed within 0.13 meV per atom in nine of ten, but about one magnetic run in fifty ended in another state."}, "notes": ["A learned potential took the relaxation's first steps, and DFT finished it. No distortion of lower symmetry was looked for, except any that an order of spins or orbitals brings, so the crystal may be unstable against one.", "The values with spin–orbit coupling rest on a further run, with no atom moved and the spins started along c. All the others leave it out.", "The hull is built from a list of measured and predicted phases of these elements, in the same method. Most of those were relaxed by a learned potential and then loosely by DFT, which in a few left the potential's cell as it was.", "In our tests the cohesive energies of 22 transition metals missed by 0.4 eV per atom on average, and a compound carries its elements' errors in proportion.", "The states at the Fermi level are averaged over about 0.1 eV.", "A label such as Pt1 counts that element's sites, in the structure's order.", "The formation energy is relative to ferromagnetic fcc Co (lower in r²SCAN than its usual form), fcc Rh and fcc Pt.", "Our list of phases has no other structure of this formula, so none was compared.", "r²SCAN puts the magnetic metals Cr, Fe and Co too low in energy beside many of their compounds, so one that has been made can seem unstable, most of all where that element is among its competing phases. In our tests, the formation energies of CoSb, Co₂P, Zr₂Co, HfCo₂, FeGe, FeSi and Cr₃Si lay about 0.1 to 0.2 eV per atom above measured ones, but those of Pt's alloys with Cr or Fe (CrPt₃, FePt, FePt₃ and Fe₃Pt) lay about as far below.", "The magnetic orders were compared without spin–orbit coupling, which is strong on Rh, and can change which is lowest.", "r²SCAN can give a metal moments that are too large, or that the real one lacks, and can choose the wrong order."], "structure": {"cell": {"a": 3.894, "c": 7.78}, "sites": [["Co", "1a", 0, 0, 0], ["Rh", "1b", 0, 0, 0.5], ["Pt", "1c", 0.5, 0.5, 0], ["Pt", "1d", 0.5, 0.5, 0.5], ["Pt", "4i", 0, 0.5, 0.2456]], "relaxed_in": "r²SCAN", "before_relaxation": {"source": "a calculated one from the Alexandria database", "space_group": "P4/mmm", "cell": {"a": 3.91, "c": 7.846}, "sites": [["Co", "1a", 0, 0, 0], ["Rh", "1b", 0, 0, 0.5], ["Pt", "1c", 0.5, 0.5, 0], ["Pt", "1d", 0.5, 0.5, 0.5], ["Pt", "4i", 0, 0.5, 0.244]]}}, "values": {"formation_energy_eV_per_atom": -0.071, "energy_above_hull_meV_per_atom": 12, "cohesive_energy_eV_per_atom": 5.6, "band_gap_eV": 0.0, "states_at_fermi_level_per_eV_per_atom": 1.02, "unenhanced_sommerfeld_coefficient_mJ_per_K2_per_mol_of_atoms": 2.41, "density_g_per_cm3": 18.76, "volume_Å3_per_atom": 14.74, "magnetic_order": "ferromagnetic", "kind_of_order_is_decided_in_this_method": true, "net_moment_μB_per_formula_unit": 5.52, "formation_energy_with_spin_orbit_eV_per_atom": -0.065, "band_gap_with_spin_orbit_eV": 0.0, "states_at_fermi_level_with_spin_orbit_per_eV_per_atom": 1.06, "dimensions_of_bonding": 3, "is_polar": false, "nearest_neighbours_Å": {"Co–Pt": 2.73, "Pt–Pt": 2.73, "Rh–Pt": 2.75}, "neighbours": {"Co": "12 Pt (8 at 2.73 and 4 at 2.75 Å) [cuboctahedron]", "Rh": "12 Pt (4 at 2.75 and 8 at 2.78 Å) [cuboctahedron]", "Pt1": "8 Pt at 2.73 Å and 4 Co at 2.75 Å [cuboctahedron]", "Pt2": "4 Rh at 2.75 Å and 8 Pt at 2.78 Å [cuboctahedron]", "Pt3": "2 Co at 2.73 Å, 8 Pt (2 at 2.73, 4 at 2.75 and 2 at 2.78 Å) and 2 Rh at 2.78 Å [cuboctahedron]"}, "shortest_distances_of_other_pairs_Å": {"Co–Rh": 3.89, "Co–Co": 3.89, "Rh–Rh": 3.89}, "lowest_mixture_of_other_formulas": [{"formula": "CoRh2Pt6", "space_group": "Fmmm", "share_of_atoms": 0.562, "formation_energy_eV_per_atom": -0.078, "structure_is_by_analogy": true}, {"formula": "CoPt8", "space_group": "I4/mmm", "share_of_atoms": 0.312, "formation_energy_eV_per_atom": -0.078, "structure_is_from": "OQMD"}, {"formula": "Co2Pt7", "space_group": "Fmmm", "share_of_atoms": 0.125, "formation_energy_eV_per_atom": -0.123, "structure_is_by_analogy": true}], "energy_above_that_mixture_meV_per_atom": 12}, "run_times": {"relaxation_and_ground_state": ["The learned potential PET-OMat, first guess at the structure, which DFT may not use (8 atoms): 8 s on 4 vCPUs (AMD EPYC).", "r²SCAN single point, 14 runs: from 11 s (8 atoms, 384 k-points, light settings) to 69 s (16 atoms, 200 k-points, spin-polarised, light settings) on 4 vCPUs (AMD EPYC), summing to 8.1 min.", "r²SCAN single point, 4 runs (spin-polarised, light settings): from 22 s (16 atoms, 192 k-points) to 60 s (16 atoms, 250 k-points) on 16 vCPUs (AMD EPYC), summing to 2.4 min.", "r²SCAN relaxation, 3 runs (8 atoms, spin-polarised): from 13 s (300 k-points, 5 steps) to 20 s (810 k-points, 4 steps) on 16 vCPUs (AMD EPYC), summing to 50 s.", "r²SCAN single point with band energies (8 atoms, 810 k-points, bands at 175 k-points, spin-polarised): 20 s on 16 vCPUs (AMD EPYC).", "r²SCAN single point with density of states (8 atoms, 144 k-points, 1,152-point k-mesh for the density of states, spin-polarised): 33 s on 4 vCPUs (AMD EPYC).", "r²SCAN+SOC single point with density of states (8 atoms, 144 k-points, 1,152-point k-mesh for the density of states): 27 s on 16 vCPUs (AMD EPYC).", "Together these used 99 vCPU-minutes."]}}